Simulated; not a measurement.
{"formula": "Te", "space_group": "R-3", "property": "point defect", "of": {"defect": "As on Te's site"}, "method": {"name": "r²SCAN+rVV10 supercell at one k-point, searched from several starting structures in PBEsol, corrected for its size, and set against HSE06's band edges", "program": "VASP 6.6.1, with our DFT code for the band edges and the permittivity, and pydefect 0.10.1 for the correction", "known_error": "Twenty-four acceptors' levels were 0.26 eV from measured ones on average, and mostly too deep; formation energies were 0.5 eV off for Schottky and Frenkel pairs, nearly all in halides, and a like calculation of neutral oxygen vacancies was 0.8 eV off."}, "notes": ["Charges from +1 to −1 were calculated, in a supercell of 48 atoms whose images lie 12.2 Å apart. There, at one mean-value k-point, away from Γ, VASP relaxed ten defect structures with PBEsol, and then, with r²SCAN+rVV10, the best at each charge that the defect held. A relaxation stops, often at its first step in the second functional, once it is predicted to gain under 4 meV more in the first or 8 meV in the second, and that gain is counted. One that runs out of steps may have up to 50 meV left. The size correction (after Kumagai and Oba) uses a static permittivity of 20 to 68 by axis.", "The remaining notes are on the crystal's structure and ground state.", "Without spin–orbit coupling, a narrow gap in r²SCAN+rVV10 of a compound of Sb, Te, Hg or Tl can be too wide as well as too narrow."], "caution": "Some of these results are doubtful; see the notes after them.", "structure": {"cell": {"a": 12.228, "c": 4.813}, "sites": [["Te", "18f", 0.0377, 0.2191, 0.1476]], "relaxed_in": "r²SCAN+rVV10", "starting_structure": "a calculated one from the Alexandria database"}, "values": {"host_band_gap_eV": 0.89, "stable_charges": [1, -1], "further_charges_may_be_stable": true, "transition_levels": [{"charges": "+1/-1", "above_valence_band_eV": null, "below_conduction_band_eV": null}], "formation_energy_with_fermi_level_at_valence_band_top_eV": {"+1": null, "-1": 0.74}, "formation_energy_with_fermi_level_in_mid_gap_eV": 0.29, "growth_for_these_energies": {"favours_the_defect": "most", "chemical_potentials_from_elements_at_0_K_eV": {"As": -0.06, "Te": 0.02}, "in_equilibrium_with": ["solid As₂Te₃ from the Materials Project"]}}, "ground_state": {"method": "r²SCAN+rVV10", "program": "our DFT code", "energy_above_hull_meV_per_atom": 27, "magnetic_order": "none"}, "notes_on_the_results": {"notes": ["Aligned by the mean electrostatic potential, HSE06's valence-band top lies 0.19 eV below r²SCAN+rVV10's, and its conduction-band bottom 0.13 eV above r²SCAN+rVV10's, whose gap is 0.58 eV with the supercell's settings. These values leave out spin–orbit coupling, which narrows the ground state's gap by 0.02 eV. Unless it is said below, a deep level stays put while those edges move, so its depth changes by that edge's shift.", "A charge between +1 and −1 may be stable too.", "At a charge of −1, it has 5 Te at 2.65 to 3.39 Å, where Te had 5 Te at 2.86 to 3.48 Å. At a charge of +1, it has 4 Te at 2.60 to 3.60 Å, where Te had 5 Te at 2.86 to 3.48 Å (of which 2 Te are now 3.23 to 4.20 Å away), and lies 1.1 Å off the site.", "This form of Te lies 0.02 eV per atom above the element's lowest. Its atoms come from and go to the crystal itself, so that is their chemical potential, in any competing compound too.", "With the Fermi level less than 0.16 eV below the conduction-band bottom its energy is below zero, so it would form until it had pushed the Fermi level back.", "The level (+1/−1) lies so near the valence-band top that the charge +1 may not be stable. Only the nearest neighbours are listed, so longer bonds may be left out.", "With two or more holes, this defect may have a lower structure than the search found, since the atoms around it can then bond or move in more ways than were tried. So the values that this is likeliest to change aren't given, and the others are for the structures that were found.", "The remaining notes are on the crystal's structure and ground state.", "The crystal lies 27 meV per atom above another structure of this formula, a measured one (COD 9008580) in space group P3_221, whose strongest bonds, judged by their lengths, form chains."]}, "run_times": {"this_property": ["Our DFT code, r²SCAN single point, 2 runs (6 atoms): 6 s (54 k-points) and 9 s (200 k-points) on 4 vCPUs (AMD EPYC).", "Our DFT code, r²SCAN single point with band energies, 6 runs (6 atoms, 112 k-points): from 7 s (bands at 23 k-points) to 18 s (bands at 135 k-points) on 4 vCPUs (AMD EPYC), summing to 63 s.", "Our DFT code, HSE06 single point with band energies (6 atoms, 112 k-points, bands at 12 k-points): 2.9 min on 16 vCPUs (AMD EPYC).", "Our DFT code, r²SCAN single point with band energies (6 atoms, 112 k-points, bands at 4 k-points): 7 s on 4 vCPUs (AMD EPYC).", "Our DFT code, r²SCAN DFPT Γ-point phonons, permittivity and Born charges with their ground state (6 atoms, 200 k-points, 2,048-point k-mesh for the density and further k-points of its own for the field's response): 2.1 min on 16 vCPUs (AMD EPYC).", "pydefect, finite-size charge corrections, 9 runs: 2 s each on 4 vCPUs (Intel Xeon), summing to 18 s.", "Its runs, timed or not, include those on the perfect crystal, and any on an element, but not those behind its hull of competing phases."]}}